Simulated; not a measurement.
{"series": "Core levels of the products of the adsorption of N2O on H-ended Si", "what_changes": "the face", "about": "These values are gathered from the members' own records, and the series may have further members that aren't given here. A pair of members is compared in the methods that have both. The methods disagree on it if two put it in opposite orders, each by more than any stated margin, and it's otherwise too close to tell if one is within that margin. Signs are counted likewise. A percentage is null where the mean size is within the margin. Agreement between methods doesn't show that they're right.", "quantities": [{"quantity": "O 1s binding energy from the clean face's vacuum level, in eV", "methods_and_checks": ["Plane-wave PAW DFT in VASP 6.6.1, as the difference of total energies with and without a core hole, corrected on a surface for the hole's periodic images. Each functional takes the same structure, which r²SCAN+rVV10 in our DFT code relaxed, mostly from a learned potential's proposal. Each element's binding energies are tied to one measured line, so the functionals' agreement on their size shows little, and it's their changes between members that test them. The runs have a frozen core, and on our test molecules r²SCAN's 2p shifts of Al, Si, P and S were on average 6 to 7% larger than all-electron PySCF's, by up to 0.6 eV, and some metals' were off by as large a share or more. A small shift whose initial- and final-state parts nearly cancel can be off by a larger one. A member with unlike atoms of an element gives the sort that its note names. Unless the quantity names an element, that atom can be of another element from one member to the next, as the one that binds comes first. Outside metals each face has its own zero, its vacuum level, so a change of binding energy between faces includes that of their potentials, and spectra wouldn't show it as it stands. Members can differ in their site and coverage, and their own records have the known errors."], "members": [{"member": "Si(100)-(2×1), with one H on each dimer atom", "note": "1s of O, bonded to 2 Si of the surface", "r²SCAN": 535.99, "HSE06": 535.9, "PBEsol": 536.03}, {"member": "Si(110), with one H on each top Si atom", "note": "1s of O, bonded to 2 Si of the surface", "r²SCAN": 535.96, "HSE06": 535.87, "PBEsol": 536.0}, {"member": "Si(111), with one H on each top Si atom", "note": "1s of O, bonded to 2 Si of the surface", "r²SCAN": 535.82, "HSE06": 535.72, "PBEsol": 535.86}], "agreement": {"margin": 0.1, "all methods": {"on_each_member's_sign": {"agree": 3, "disagree": 0}, "on_each_pair's_order": {"agree": 2, "disagree": 0, "too_close_to_tell": 1}}, "HSE06 against r²SCAN": {"on_each_member's_sign": {"agree": 3, "disagree": 0}, "on_each_pair's_order": {"agree": 2, "disagree": 0, "too_close_to_tell": 1}, "mean_difference": -0.0933, "mean_absolute_difference_as_percent_of_the_mean_size": 0.0, "mean_absolute_difference_in_changes_between_members_as_percent_of_their_mean_size": 5.9}, "PBEsol against r²SCAN": {"on_each_member's_sign": {"agree": 3, "disagree": 0}, "on_each_pair's_order": {"agree": 2, "disagree": 0, "too_close_to_tell": 1}, "mean_difference": 0.04, "mean_absolute_difference_as_percent_of_the_mean_size": 0.0, "mean_absolute_difference_in_changes_between_members_as_percent_of_their_mean_size": 0.0}}}, {"quantity": "shift from free N2O's O bonded to N, in eV", "methods_and_checks": ["Plane-wave PAW DFT in VASP 6.6.1, as the difference of total energies with and without a core hole, corrected on a surface for the hole's periodic images. Each functional takes the same structure, which r²SCAN+rVV10 in our DFT code relaxed, mostly from a learned potential's proposal. Each element's binding energies are tied to one measured line, so the functionals' agreement on their size shows little, and it's their changes between members that test them. The runs have a frozen core, and on our test molecules r²SCAN's 2p shifts of Al, Si, P and S were on average 6 to 7% larger than all-electron PySCF's, by up to 0.6 eV, and some metals' were off by as large a share or more. A small shift whose initial- and final-state parts nearly cancel can be off by a larger one. A member with unlike atoms of an element gives the sort that its note names. Unless the quantity names an element, that atom can be of another element from one member to the next, as the one that binds comes first. Outside metals each face has its own zero, its vacuum level, so a change of binding energy between faces includes that of their potentials, and spectra wouldn't show it as it stands. Members can differ in their site and coverage, and their own records have the known errors."], "members": [{"member": "Si(100)-(2×1), with one H on each dimer atom", "note": "1s of O, bonded to 2 Si of the surface; counted from free N2O's O bonded to N", "r²SCAN": -5.81, "HSE06": -5.78, "PBEsol": -5.79}, {"member": "Si(110), with one H on each top Si atom", "note": "1s of O, bonded to 2 Si of the surface; counted from free N2O's O bonded to N", "r²SCAN": -5.85, "HSE06": -5.81, "PBEsol": -5.82}, {"member": "Si(111), with one H on each top Si atom", "note": "1s of O, bonded to 2 Si of the surface; counted from free N2O's O bonded to N", "r²SCAN": -5.99, "HSE06": -5.96, "PBEsol": -5.96}], "agreement": {"margin": 0.1, "all methods": {"on_each_member's_sign": {"agree": 3, "disagree": 0}, "on_each_pair's_order": {"agree": 2, "disagree": 0, "too_close_to_tell": 1}}, "HSE06 against r²SCAN": {"on_each_member's_sign": {"agree": 3, "disagree": 0}, "on_each_pair's_order": {"agree": 2, "disagree": 0, "too_close_to_tell": 1}, "mean_difference": 0.0333, "mean_absolute_difference_as_percent_of_the_mean_size": 0.6, "mean_absolute_difference_in_changes_between_members_as_percent_of_their_mean_size": 5.6}, "PBEsol against r²SCAN": {"on_each_member's_sign": {"agree": 3, "disagree": 0}, "on_each_pair's_order": {"agree": 2, "disagree": 0, "too_close_to_tell": 1}, "mean_difference": 0.0267, "mean_absolute_difference_as_percent_of_the_mean_size": 0.5, "mean_absolute_difference_in_changes_between_members_as_percent_of_their_mean_size": 5.6}}}, {"quantity": "N 1s binding energy from the clean face's vacuum level, in eV", "methods_and_checks": ["Plane-wave PAW DFT in VASP 6.6.1, as the difference of total energies with and without a core hole, corrected on a surface for the hole's periodic images. Each functional takes the same structure, which r²SCAN+rVV10 in our DFT code relaxed, mostly from a learned potential's proposal. Each element's binding energies are tied to one measured line, so the functionals' agreement on their size shows little, and it's their changes between members that test them. The runs have a frozen core, and on our test molecules r²SCAN's 2p shifts of Al, Si, P and S were on average 6 to 7% larger than all-electron PySCF's, by up to 0.6 eV, and some metals' were off by as large a share or more. A small shift whose initial- and final-state parts nearly cancel can be off by a larger one. A member with unlike atoms of an element gives the sort that its note names. Unless the quantity names an element, that atom can be of another element from one member to the next, as the one that binds comes first. Outside metals each face has its own zero, its vacuum level, so a change of binding energy between faces includes that of their potentials, and spectra wouldn't show it as it stands. Members can differ in their site and coverage, and their own records have the known errors."], "members": [{"member": "Si(100)-(2×1), with one H on each dimer atom", "note": "1s of N in N2 (which has no bond to the surface), bonded to N; its own record has a doubt. Its energy was slow to settle, probably as electrons drifted into a level that the hole pulls down, so every functional's value may include some or all of that transfer.", "r²SCAN": 405.94, "HSE06": 406.47, "PBEsol": 405.86}, {"member": "Si(110), with one H on each top Si atom", "note": "1s of N in N2 (which has no bond to the surface), bonded to N; its own record has a doubt. Its energy was slow to settle, probably as electrons drifted into a level that the hole pulls down, so every functional's value may include some or all of that transfer.", "r²SCAN": 406.02, "HSE06": 406.42, "PBEsol": 405.92}, {"member": "Si(111), with one H on each top Si atom", "note": "1s of N in N2 (which has no bond to the surface), bonded to N; its own record has a doubt. Its energy was slow to settle, probably as electrons drifted into a level that the hole pulls down, so every functional's value may include some or all of that transfer.", "r²SCAN": 406.18, "HSE06": 406.68, "PBEsol": 406.15}], "agreement": {"margin": 0.1, "all methods": {"on_each_member's_sign": {"agree": 3, "disagree": 0}, "on_each_pair's_order": {"agree": 2, "disagree": 0, "too_close_to_tell": 1}}, "HSE06 against r²SCAN": {"on_each_member's_sign": {"agree": 3, "disagree": 0}, "on_each_pair's_order": {"agree": 2, "disagree": 0, "too_close_to_tell": 1}, "mean_difference": 0.477, "mean_absolute_difference_as_percent_of_the_mean_size": 0.1, "mean_absolute_difference_in_changes_between_members_as_percent_of_their_mean_size": 54.2}, "PBEsol against r²SCAN": {"on_each_member's_sign": {"agree": 3, "disagree": 0}, "on_each_pair's_order": {"agree": 2, "disagree": 0, "too_close_to_tell": 1}, "mean_difference": -0.07, "mean_absolute_difference_as_percent_of_the_mean_size": 0.0, "mean_absolute_difference_in_changes_between_members_as_percent_of_their_mean_size": 29.2}}}, {"quantity": "shift from free N2O's N bonded to N, in eV", "methods_and_checks": ["Plane-wave PAW DFT in VASP 6.6.1, as the difference of total energies with and without a core hole, corrected on a surface for the hole's periodic images. Each functional takes the same structure, which r²SCAN+rVV10 in our DFT code relaxed, mostly from a learned potential's proposal. Each element's binding energies are tied to one measured line, so the functionals' agreement on their size shows little, and it's their changes between members that test them. The runs have a frozen core, and on our test molecules r²SCAN's 2p shifts of Al, Si, P and S were on average 6 to 7% larger than all-electron PySCF's, by up to 0.6 eV, and some metals' were off by as large a share or more. A small shift whose initial- and final-state parts nearly cancel can be off by a larger one. A member with unlike atoms of an element gives the sort that its note names. Unless the quantity names an element, that atom can be of another element from one member to the next, as the one that binds comes first. Outside metals each face has its own zero, its vacuum level, so a change of binding energy between faces includes that of their potentials, and spectra wouldn't show it as it stands. Members can differ in their site and coverage, and their own records have the known errors."], "members": [{"member": "Si(100)-(2×1), with one H on each dimer atom", "note": "1s of N in N2 (which has no bond to the surface), bonded to N; counted from free N2O's N bonded to N; its own record has a doubt. Its energy was slow to settle, probably as electrons drifted into a level that the hole pulls down, so every functional's value may include some or all of that transfer.", "r²SCAN": -2.58, "HSE06": -2.26, "PBEsol": -2.6}, {"member": "Si(110), with one H on each top Si atom", "note": "1s of N in N2 (which has no bond to the surface), bonded to N; counted from free N2O's N bonded to N; its own record has a doubt. Its energy was slow to settle, probably as electrons drifted into a level that the hole pulls down, so every functional's value may include some or all of that transfer.", "r²SCAN": -2.5, "HSE06": -2.31, "PBEsol": -2.55}, {"member": "Si(111), with one H on each top Si atom", "note": "1s of N in N2 (which has no bond to the surface), bonded to N; counted from free N2O's N bonded to N; its own record has a doubt. Its energy was slow to settle, probably as electrons drifted into a level that the hole pulls down, so every functional's value may include some or all of that transfer.", "r²SCAN": -2.34, "HSE06": -2.05, "PBEsol": -2.31}], "agreement": {"margin": 0.1, "all methods": {"on_each_member's_sign": {"agree": 3, "disagree": 0}, "on_each_pair's_order": {"agree": 2, "disagree": 0, "too_close_to_tell": 1}}, "HSE06 against r²SCAN": {"on_each_member's_sign": {"agree": 3, "disagree": 0}, "on_each_pair's_order": {"agree": 2, "disagree": 0, "too_close_to_tell": 1}, "mean_difference": 0.267, "mean_absolute_difference_as_percent_of_the_mean_size": 10.8, "mean_absolute_difference_in_changes_between_members_as_percent_of_their_mean_size": 54.2}, "PBEsol against r²SCAN": {"on_each_member's_sign": {"agree": 3, "disagree": 0}, "on_each_pair's_order": {"agree": 2, "disagree": 0, "too_close_to_tell": 1}, "mean_difference": -0.0133, "mean_absolute_difference_as_percent_of_the_mean_size": 1.3, "mean_absolute_difference_in_changes_between_members_as_percent_of_their_mean_size": 33.3}}}, {"quantity": "shift from the substrate's own line, of a surface atom that the species has changed, in eV", "methods_and_checks": ["Plane-wave PAW DFT in VASP 6.6.1, as the difference of total energies with and without a core hole, corrected on a surface for the hole's periodic images. Each functional takes the same structure, which r²SCAN+rVV10 in our DFT code relaxed, mostly from a learned potential's proposal. Each element's binding energies are tied to one measured line, so the functionals' agreement on their size shows little, and it's their changes between members that test them. The runs have a frozen core, and on our test molecules r²SCAN's 2p shifts of Al, Si, P and S were on average 6 to 7% larger than all-electron PySCF's, by up to 0.6 eV, and some metals' were off by as large a share or more. A small shift whose initial- and final-state parts nearly cancel can be off by a larger one. A member with unlike atoms of an element gives the sort that its note names. Unless the quantity names an element, that atom can be of another element from one member to the next, as the one that binds comes first. Outside metals each face has its own zero, its vacuum level, so a change of binding energy between faces includes that of their potentials, and spectra wouldn't show it as it stands. Members can differ in their site and coverage, and their own records have the known errors."], "members": [{"member": "Si(100)-(2×1), with one H on each dimer atom", "note": "2p3/2 of surface Si bonded to H and 2 Si, and to O of the species", "r²SCAN": 1.19, "HSE06": 1.16, "PBEsol": 1.04}, {"member": "Si(110), with one H on each top Si atom", "note": "2p3/2 of surface Si bonded to H and 2 Si, and to O of the species", "r²SCAN": 1.03, "HSE06": 0.99, "PBEsol": 0.89}, {"member": "Si(111), with one H on each top Si atom", "note": "2p3/2 of surface Si bonded to H and 2 Si, and to O of the species", "r²SCAN": 0.86, "HSE06": 0.82, "PBEsol": 0.73}], "agreement": {"margin": 0.1, "all methods": {"on_each_member's_sign": {"agree": 3, "disagree": 0}, "on_each_pair's_order": {"agree": 3, "disagree": 0}}, "HSE06 against r²SCAN": {"on_each_member's_sign": {"agree": 3, "disagree": 0}, "on_each_pair's_order": {"agree": 3, "disagree": 0}, "mean_difference": -0.0367, "mean_absolute_difference_as_percent_of_the_mean_size": 3.6, "mean_absolute_difference_in_changes_between_members_as_percent_of_their_mean_size": 3.0}, "PBEsol against r²SCAN": {"on_each_member's_sign": {"agree": 3, "disagree": 0}, "on_each_pair's_order": {"agree": 3, "disagree": 0}, "mean_difference": -0.14, "mean_absolute_difference_as_percent_of_the_mean_size": 13.6, "mean_absolute_difference_in_changes_between_members_as_percent_of_their_mean_size": 6.1}}}]}